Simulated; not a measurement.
{"formula": "RbLiOsCl6", "space_group": "P312", "property": "Mössbauer parameters", "of": {"nucleus": "189Os"}, "method": {"name": "r²SCAN+rVV10", "program": "dft", "known_error": "These runs use the DFT code's usual PAW data, as the ground state did."}, "notes": ["The parameters are for atoms at rest. Velocities are for the γ ray of 36.2 keV. The coupling is eQVzz, for the ground level's tabulated quadrupole moment Q of +860 mb (Stone, IAEA, INDC(NDS)-0833, 2021).", "The hyperfine field rests on the calculated magnetic order, leaves out its orbital and dipolar parts, which can be as large, and isn't given as a value. It has hardly been tested at this nucleus, and may be several times off.", "The isomer shift is against a source of ¹⁸⁹Ir, from the density at the nucleus by a straight line that is fitted to the measured shifts of 5 sites. So few sites, none of them in an alloy, make the known error itself unsure, and three of them are complex ions, which we calculated in salts of our own choice. We haven't compared this nucleus's calculated couplings with measured ones.", "Spin–orbit coupling is left out, which can move the gradients at and beside Os. In our tests it moved some heavy elements' by next to nothing, and Bi's in Bi₂Se₃ by over half.", "The gradients are those of the magnetic state, whose order, uneven filling of the orbitals or slight distortion can give a site a gradient or an asymmetry that the structure's symmetry forbids.", "The gradient at Os depends on how its open d shell is filled, which spin–orbit coupling, left out here, can change. In our tests on four salts of Fe with nearly degenerate d orbitals, the splittings were mostly 1.6 to 3 times too large.", "The remaining notes are on the crystal's structure and ground state.", "Without a U, the gap in r²SCAN+rVV10 of a compound with moments on an open d shell can be several times too narrow.", "The magnetic orders were compared without spin–orbit coupling, which is strong on Os, and can change which is lowest.", "r²SCAN+rVV10 can choose the wrong magnetic order, or give one to a crystal that really has none."], "caution": "The crystal's structure or ground state is in some doubt; see the notes after the results.", "values": {"sites": {"Os": {"isomer_shift_mm_per_s": 0.99, "quadrupole_coupling_mm_per_s": -28.75, "Vzz_1e21_V_per_m2": -40.4, "asymmetry": 0, "Vzz_axis": "along c", "contact_hyperfine_field_T": null}}}, "structure": {"cell": {"a": 6.305, "c": 7.25}, "sites": [["Rb", "1a", 0, 0, 0], ["Li", "1d", "1/3", "2/3", 0.5], ["Os", "1f", "2/3", "1/3", 0.5], ["Cl", "6l", 0.3756, 0.0208, 0.6871]], "relaxed_in": "r²SCAN+rVV10", "starting_structure": "a calculated one from the Alexandria database"}, "ground_state": {"method": "r²SCAN+rVV10", "program": "dft", "energy_above_hull_meV_per_atom": 61, "magnetic_order": "ferromagnetic", "kind_of_order_is_decided_in_this_method": false}, "notes_on_the_results": {"notes": ["At Os the calculation gives a contact hyperfine field of −50.3 T, counted as positive along the crystal's net spin moment.", "By Löwdin's projections in the DFT code, Os's d orbitals hold 6.34 electrons, and dxy + dx²−y² − (dxz + dyz)/2 − dz² is −0.59, with z along the axis of Vzz. These counts move charge from anions to cations, so they compare only between sites with like neighbours, and to about 0.03 electron. A positive imbalance makes Vzz more positive, but uneven p orbitals, which aren't counted, often outweigh it.", "The remaining notes are on the crystal's structure and ground state.", "The magnetic order is undecided, since the lowest states are too close to rank with confidence.", "By the formula's charges, its Os has four 5d electrons, and in an octahedron spin–orbit coupling usually leaves such an ion with no moment (J = 0). So the real crystal may well have no moments on Os, and no order of them. In our tests K₂OsBr₆ and Ba₂YIrO₆ kept their moments even with the coupling, though both are really non-magnetic (Warzanowski et al., doi:10.1103/PhysRevB.108.125120, 2023; and Hammerath et al., arXiv:1707.06027, 2017)."]}, "run_times": {"this_property": ["r²SCAN+rVV10 single point with electric field gradients (9 atoms, 192 k-points, spin-polarised): 46 s on 4 vCPUs (Intel Xeon).", "r²SCAN+rVV10 single point (9 atoms, 192 k-points, spin-polarised): 2.0 min on 4 vCPUs (Intel Xeon).", "Together these used 11 vCPU-minutes."]}}